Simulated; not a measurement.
{"step": "Ir(CH2CHCHCH2)(Cp)* → Ir(CH2CHCCH2)(Cp)* + H*", "covered_by": "H*, 10 in the cell, or 5.5 a nm²", "abbreviations": {"Cp": "cyclopentadienyl, C5H5"}, "face": "Ir(211)", "about": "Part of a network of reactions for the thermal atomic layer deposition of Ir on itself. The slab was cut from the crystal at rev-vdW-DF2's lattice (a = 3.859 Å), and is 8.5 Å thick, with its lowest 50% of atoms held. It has (111) terraces three atoms wide, between (100) steps. In rev-vdW-DF2's tests of this slab with Cl, CO and an adatom, a finer k-mesh than the energies' moved an energy of adsorption by up to 0.008 eV (0.4%), a wider cell (where the site was the same) by 0.009 eV (0.5%), and more held layers by 0.02 eV (1.2%), where the percentages are of those energies' mean size.", "method": "Plane-wave PAW DFT in our DFT code. rev-vdW-DF2 made the structures and vibrations, from starts that learned potentials proposed, and r²SCAN+rVV10, optB88-vdW and RPBE are single points on those structures. optB88-vdW is close kin to rev-vdW-DF2, so their agreement shows little. RPBE has no dispersion, so it binds large fragments too weakly, to the slab and to each other. A star marks what is adsorbed. Energies are electronic, with no zero-point energy unless they say so. PET-MAD ran with D3 dispersion. The slab is Ir120, with its lowest 60 atoms held, in a cell of 1.82 nm² by 27.5 Å, with a dipole correction. Its k-mesh is 2×2 shifted for structures and 2×2 shifted for energies, which are extrapolated from a Gaussian smearing of 0.2 eV. Each energy had a search for lower electronic states. rev-vdW-DF2's also tested for a magnet, and the other methods have spin only where it found one. In a bond or a structure the slab's atoms are marked (s) and the layer's (l), and z is from the slab's highest atom under the layer alone. Atoms count as bonded within 1.22 times the sum of their covalent radii plus 0.1 Å, and hollows of different stacking aren't told apart. Wavenumbers are with the slab held still, so by the reduced mass the stretch of a bond to one of its atoms is too low, by up to about half where that atom is much the lighter. The layer is held still too, so the stretch of a heavy atom's bond to one of its light atoms can be several times too low. The layer's copies are spectators, and whatever the equation names is added to them. Every structure has that same count, which stay whole on the slab but are arranged anew, and its energy is taken against the layer alone, as its own search arranged it, which needn't be the lowest way. What is added can squeeze the spectators into the rest of a small cell, which can cost more than on a wide face at this coverage. Only a metal atom that is added, bare or in a complex, may bond to spectators, and not if one of its ligands is their like. Any other bond to one counts as another species, and so as another step. Whether such a layer would form, or last at a process's temperature, isn't tested here. Each reactant and product is at its lowest found, in a cell of its own with the whole layer. But Ir(CH2CHCHCH2)(Cp)* was sought by landing the free molecule, so a lower form may lie behind a barrier. A path may pass through such a form, and the values still count from the given one.", "the_layer_alone_in_rev-vdW-DF2": {"copies_by_their_bonds": {"H to 2 Ir": 10}}, "search": "The learned potential PET-MAD began 18 scans and 40 guesses with the bonds half made, tried tops in 96 further arrangements of the spectators, and refined the lowest. A further search put DFT's top on the clean face among the spectators. DFT tried only the lowest few paths, and a lower one may exist. Moves between sites, of the spectators too, are taken to be faster than the step.", "known_errors": ["Against 15 barriers of small molecules on Ru, Rh, Ir and NiAl, derived from measurements (three are those of functionals that match molecular beams, one of them RPBE), the mean absolute error was 0.41 eV (46% of the mean size) in rev-vdW-DF2, 0.50 (55%) in r²SCAN+rVV10, 0.35 (39%) in optB88-vdW and 0.16 (18%) in RPBE. On average rev-vdW-DF2 put the 7 from the gas 0.56 eV (77%) too low, the 5 splittings on the surface 0.29 eV (31%) too low and the 3 recombinations 0.28 eV (22%) too high. In rev-vdW-DF2, 29 differences between them of over 0.2 eV (0.87 on average) were 58% off, and 86% had the right sign. So rev-vdW-DF2 missed our pass mark (0.2 eV and 25%, with differences under 50% off and 85% right in sign). RPBE met it. Trends between faces are barely tested. No measured case had a halogen, a precursor or a large ligand, or was on Mo or a silicide.", "In all 26 whole reactions that were checked against tabulated enthalpies (of metal halides, carbonyls and RuO₄), all four methods put the way from the gaseous precursor to the film too far uphill, by a mean 1.6 to 1.9 eV a molecule (47% to 57% of the mean size). Their spread doesn't show this error, and how it's shared among the steps is unknown.", "That check is of clean faces. Among spectators only two values were checked, water's binding among O on Ru and CO's barrier to burning among O on Rh (with 0.44 of a layer, against the measured 0.5), and the mean absolute error was 0.18 eV (20% of the mean size) in rev-vdW-DF2, 0.33 (37%) in r²SCAN+rVV10, 0.18 (21%) in optB88-vdW and 0.27 (30%) in RPBE. These are too few for a pass.", "A lower arrangement may exist. A fragment that is no step's reactant has seldom had such a start.", "Of 161 random states and tops on covered faces, a search twice as long from another seed found one lower by over 0.1 eV for 29 (18%), by 1.12 eV at most, and only a higher one for 25. It found one for 1 of the 2 that had none.", "In 14 random cases with no spin in the narrower cells, VASP's r²SCAN+rVV10 gave the saddles' heights over their two ends within 0.008 eV of this program's on average (1.0% of their mean size), and 0.04 eV at worst."], "outcome": "The top is a saddle that was converged on DFT's forces, with a negative curvature along its mode. DFT relaxations from its two sides gave the structures before and after it. Those could stop at 0.05 eV/Å, so either may be a shelf and no true minimum.", "top_above_the_reactants_eV": {"covered": {"rev-vdW-DF2": 0.84, "r²SCAN+rVV10": 0.82, "optB88-vdW": 0.92, "RPBE": 0.77, "range": "0.15 eV, 18% of their mean size (0.10 eV without RPBE)"}, "clean": {"rev-vdW-DF2": 0.28, "r²SCAN+rVV10": 0.33, "optB88-vdW": 0.25, "RPBE": 0.28}}, "top_above_the_free_molecule_eV": {"covered": {"rev-vdW-DF2": -2.48, "r²SCAN+rVV10": -3.03, "optB88-vdW": -2.38, "RPBE": -0.42, "range": "2.61 eV, 126% of their mean size (0.65 eV without RPBE)", "signs": "agree"}, "clean": {"rev-vdW-DF2": -4.18, "r²SCAN+rVV10": -4.78, "optB88-vdW": -4.05, "RPBE": -1.56}}, "rise_of_the_top_from_the_clean_face_eV": {"rev-vdW-DF2": 1.7, "r²SCAN+rVV10": 1.74, "optB88-vdW": 1.67, "RPBE": 1.15, "range": "0.59 eV, 38% of their mean size (0.07 eV without RPBE)", "signs": "agree"}, "entrance": "PET-MAD pressed the molecule through the layer onto the slab and lifted it off in several ways, and DFT relaxed only the highest point of the lowest one or two, with the height of its centre held and springs that keep its bonds from stretching far, which can raise it. A point whose layer then moved by over 0.8 Å is passed over, so the easiest way in may be lower. It lay 4.2 Å from the slab, and at -0.37 eV against the free molecule in rev-vdW-DF2. So no clear barrier over the gas was seen, but the potential may hide one further in.", "rates": {"about": "By transition-state theory, at kT/h over the highest in free energy of the top and the two sides, with no tunnelling, diffusion or count of equivalent paths. Where two fragments meet, a constant is per site, and is to be multiplied by both coverages. The adsorbate's atoms vibrate harmonically on a rigid slab, with imaginary modes and those under 50 cm⁻¹ raised to that, which understates the entropy of what is loosely bound. They leave out the layer's own vibrations and the entropy of its arrangements. The products apart have no energy here, so no rise to them is counted.", "°C": [200, 300, 400], "forward": {"rev-vdW-DF2_zero_point_change_to_the_top_eV": -0.15, "rev-vdW-DF2_prefactor_over_the_top_at_300_°C_per_s": "7.3e+12", "log10_rate_constant_per_s": {"rev-vdW-DF2": [5.5, 6.8, 7.8], "r²SCAN+rVV10": [5.7, 7.0, 7.9], "optB88-vdW": [4.6, 6.1, 7.2], "RPBE": [6.2, 7.4, 8.3], "range": [1.6, 1.3, 1.1], "range_without_RPBE": [1.1, 0.9, 0.7]}}, "from_the_gas": {"about": "Of an ideal gas that is trapped at every collision, and then either leaves or takes this step, on 15 sites a nm². It assumes a free way to where the path begins, which may be a ready hole in the layer, so the real chance may be orders of magnitude lower.", "collisions_per_site_and_s_at_10_Pa": [4600.0, 4200.0, 3800.0], "log10_chance_per_collision_if_the_way_in_is_free": {"rev-vdW-DF2": [0.0, 0.0, 0.0], "r²SCAN+rVV10": [0.0, 0.0, 0.0], "optB88-vdW": [0.0, 0.0, 0.0], "RPBE": [-0.4, -1.0, -1.5], "range": [0.4, 1.0, 1.5], "range_without_RPBE": [0.0, 0.0, 0.0]}}}, "in_rev-vdW-DF2": {"apart": {"Ir(CH2CHCHCH2)(Cp)*": "Ir to 3 Ir; C to 1 Ir (×3)", "H*": "H to 2 Ir"}, "along_the_path": {"before": {"eV_against_the_top_on_the_structures_mesh": -0.84, "parting_C7–H8_Å": 1.1, "bonded": "Ir to 3 Ir; C to 1 Ir (×3)"}, "top": {"eV_against_the_top_on_the_structures_mesh": 0.0, "parting_C7–H8_Å": 1.32, "bonded": "Ir to 3 Ir; C to 1 Ir (×3); H to 1 Ir"}, "after": {"eV_against_the_top_on_the_structures_mesh": -0.81, "parting_C7–H8_Å": 2.39, "bonded": "Ir to 3 Ir; C to 1 Ir (×3); H to 2 Ir"}}, "at_the_top": {"bonds_to_the_slab_Å": {"Ir1–Ir(s)": [2.62, 2.75, 3.06], "C2–Ir(s)": [2.16], "C5–Ir(s)": [2.25], "C7–Ir(s)": [2.08], "H8–Ir(s)": [1.79]}, "own_bonds_Å": {"C2–C5": 1.43, "Ir1–C7": 2.21, "C5–C7": 1.49, "C7–H8": 1.32, "Ir1–C9": 2.13, "C7–C9": 1.45, "Ir1–C12": 2.21, "Ir1–C14": 2.23, "C12–C14": 1.43, "Ir1–C16": 2.27, "C14–C16": 1.44, "Ir1–C18": 2.26, "C16–C18": 1.44, "Ir1–C20": 2.23, "C12–C20": 1.44, "C18–C20": 1.43}, "bader_charge_e": 0.28, "bader_charges_e": {"Ir1": 0.4, "C2": -0.09, "C5": -0.07, "C7": -0.23, "C9": -0.08, "C12": -0.08, "C14": -0.08, "C16": -0.1, "C18": -0.07, "C20": -0.09}, "work_function_eV": {"the_layer_alone": 5.71, "with_it": 4.43}, "wavenumbers_cm-1": "366i 35 53 63 94 109 117 132 206 248 290 315 332 347 392 456 485 519 548 565 695 768 776 796 806 813 830 834 836 854 892 898 920 942 965 981 991 1024 1036 1044 1079 1096 1163 1236 1239 1326 1336 1347 1390 1401 1419 1432 1582 3003 3026 3036 3088 3114 3123 3130 3140 3144 3155", "to_the_nearest_spectators_Å": ["H17–H(l) 2.43", "H11–H(l) 2.45", "C2–H(l) 2.56"], "structure_Å": "Ir1 0.00 0.00 2.08; C2 -0.33 3.62 2.18; H3 -0.52 4.56 2.70; H4 -1.14 2.89 2.22; C5 1.02 3.15 2.07; H6 1.83 3.79 2.43; C7 1.37 1.72 1.87; H8 2.24 1.65 0.88; C9 1.87 0.73 2.79; H10 1.86 0.99 3.85; H11 2.72 0.11 2.48; C12 -0.58 -0.94 3.99; H13 0.16 -1.26 4.72; C14 -1.10 -1.75 2.93; H15 -0.81 -2.77 2.70; C16 -2.06 -0.96 2.20; H17 -2.68 -1.32 1.39; C18 -2.11 0.34 2.81; H19 -2.75 1.16 2.48; C20 -1.20 0.35 3.92; H21 -1.02 1.19 4.59; Ir(s) -1.09 -0.47 -0.75; Ir(s) 1.28 -1.37 0.06; Ir(s) 0.76 1.30 -0.07; Ir(s) 0.26 3.98 0.13; H(l) -5.09 -1.28 1.09; H(l) 3.03 -0.94 0.29; H(l) 0.68 5.57 0.86"}}, "notes": ["The two faces' tops are bound in unlike ways, so their difference includes a change of path."], "run_times": ["a search for a fragment's layers with the learned potential PET-MAD (163 atoms): 3,599 s on 16 vCPUs (AMD EPYC).", "anneals by molecular dynamics, and relaxations with a learned potential, and not DFT (130 atoms): 64 s on one shared H100.", "relaxations with a learned potential, and not DFT (130 atoms): 1 s on one shared H100.", "rev-vdW-DF2 relaxation of a slab in our DFT code, 4 runs (130 atoms): 131 to 173 s each on 16 vCPUs (AMD EPYC).", "rev-vdW-DF2 single point on a slab in our DFT code, with a search for lower electronic states, 4 runs (130 to 151 atoms): 123 to 1,624 s each on 16 vCPUs (AMD EPYC, Intel Xeon).", "a search for a fragment's poses with the learned potential PET-MAD (141 atoms): 1,799 s on 16 vCPUs (AMD EPYC).", "a search for a step's saddles with the learned potential PET-MAD, 3 runs (141 to 151 atoms): 852 to 3,655 s each on 16 vCPUs (AMD EPYC, Intel Xeon).", "a search for a fragment's poses among spectators with the learned potential PET-MAD (151 atoms): 2,023 s on 16 vCPUs (Intel Xeon).", "rev-vdW-DF2 search for a saddle and its ends in our DFT code, with the learned potential PET-MAD choosing the steps (151 atoms): 3,236 s on 16 vCPUs (AMD EPYC).", "r²SCAN+rVV10 single point on a slab in our DFT code, with a search for lower electronic states, 2 runs (130 to 151 atoms): 235 to 482 s each on 16 vCPUs (AMD EPYC, Intel Xeon).", "optB88-vdW single point on a slab in our DFT code, with a search for lower electronic states, 2 runs (130 to 151 atoms): 80 to 228 s each on 16 vCPUs (AMD EPYC, Intel Xeon).", "RPBE single point on a slab in our DFT code, with a search for lower electronic states, 2 runs (130 to 151 atoms): 65 to 76 s each on 16 vCPUs (AMD EPYC).", "rev-vdW-DF2 force constants of an adsorbate by finite differences in our DFT code, 4 runs (151 atoms): 1,574 to 4,467 s each on 16 vCPUs (AMD EPYC, Intel Xeon)."]}